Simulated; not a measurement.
{"formula": "Sr2Bi2Te5", "space_group": "P-3m1", "property": "spin–orbit splittings at the band edges", "method": {"name": "r²SCAN with spin–orbit coupling", "program": "dft", "known_error": "In our tests on 11 semiconductors with no atom heavier than tellurium, r²SCAN's split-off energies were typically 5% under the measured ones (in Carrier and Wei, arXiv:cond-mat/0403409), while its gaps are usually too narrow, and its spin splittings have had only one test against measurement (Sakano et al., arXiv:1205.3005)."}, "notes": ["The bands, and so the gap, were made self-consistent with spin–orbit coupling, with no atom moved.", "The remaining notes are on the crystal's structure and ground state.", "Without spin–orbit coupling, the gap in r²SCAN+rVV10 of a compound of Pb, Bi or Po can be far wider than the real one, as it is in PbTe and Bi₂Te₃.", "With spin–orbit coupling a gap in r²SCAN+rVV10 is usually too narrow, so it needn't be nearer the real one than the gap without."], "values": {"r²SCAN_gap_without_the_coupling_eV": 0.89, "r²SCAN_gap_with_the_coupling_eV": 0.0}, "structure": {"cell": {"a": 4.537, "c": 18.151}, "sites": [["Sr", "2d", "1/3", "2/3", 0.1095], ["Bi", "2c", 0, 0, 0.3306], ["Te", "1a", 0, 0, 0], ["Te", "2d", "1/3", "2/3", 0.4201], ["Te", "2d", "1/3", "2/3", 0.78]], "relaxed_in": "r²SCAN+rVV10", "starting_structure": "a calculated one, made by putting other elements into a structure from the Materials Project or the Crystallography Open Database and relaxing it with the learned potential PET-OMat"}, "ground_state": {"method": "r²SCAN+rVV10", "program": "dft", "energy_above_hull_meV_per_atom": 36, "magnetic_order": "none"}, "notes_on_the_results": {"notes": ["With the coupling any gap is under 0.05 eV in this functional, so there are no band edges to tell of.", "HSE06 with the coupling keeps a gap, of 0.10 eV."]}, "run_times": {"this_property": ["r²SCAN single point, 2 runs (9 atoms): 7 s (36 k-points) and 12 s (144 k-points) on 4 vCPUs (AMD EPYC).", "r²SCAN single point with band energies (9 atoms, 98 k-points, bands at 71 k-points): 12 s on 16 vCPUs (AMD EPYC).", "r²SCAN single point with band energies (9 atoms, 98 k-points, bands at 7 k-points): 11 s on 4 vCPUs (AMD EPYC).", "r²SCAN+SOC single point with band energies (9 atoms, 72 k-points, with a search for the band edges over many further k-points): 17 s on 16 vCPUs (AMD EPYC).", "Together these used 9.7 vCPU-minutes."]}}